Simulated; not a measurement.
{"formula": "ZnGaAlTe4", "space_group": "I-4", "property": "quasiparticle band gap", "method": {"name": "G₀W₀ from r²SCAN, without phonons or spin–orbit coupling, but for the values that name the coupling", "program": "dft", "known_error": "In our tests on 16 semiconductors with heavy atoms, none an oxide, G₀W₀ from r²SCAN missed the measured band gap by 0.2 eV on average without spin–orbit coupling, and by 0.13 with it."}, "notes": ["For the gap with spin–orbit coupling, each band edge is moved as the coupling moves it in r²SCAN.", "The DFT code gives the quasiparticle levels, and our own scripts extrapolate them in plane waves and k-points and interpolate them onto a denser mesh of k-points.", "Coordinates of k are in the reciprocal axes of the conventional cell."], "structure": {"cell": {"a": 5.985, "c": 11.837}, "sites": [["Zn", "2a", 0, 0, 0], ["Ga", "2c", 0, 0.5, 0.25], ["Al", "2b", 0, 0, 0.5], ["Te", "8g", 0.2341, 0.263, 0.6328]], "relaxed_in": "r²SCAN+rVV10", "starting_structure": "a calculated one from the Open Quantum Materials Database"}, "values": {"band_gap_eV": 2.27, "gap_type": "indirect", "valence_top_at": "Γ", "conduction_bottom_at": "zone-boundary point k = (0, 0, 1)", "least_direct_gap_eV": 2.82, "least_direct_gap_at": "Γ", "numerical_error_eV": 0.05, "quasiparticle_weight_at_valence_top": 0.78, "quasiparticle_weight_at_conduction_bottom": 0.79, "gap_between_the_same_states_in_r²SCAN_eV": 1.52, "gap_between_the_same_states_with_bare_exchange_eV": 6.7, "band_gap_with_spin_orbit_eV": 2.01, "least_direct_gap_with_spin_orbit_eV": 2.54}, "ground_state": {"method": "r²SCAN+rVV10", "program": "dft", "energy_above_hull_meV_per_atom": 1, "band_gap_eV": 1.5, "band_gap_with_spin_orbit_eV": 1.24, "magnetic_order": "none"}, "notes_on_the_results": {"notes": ["G₀W₀ starts from r²SCAN without rVV10, whose gap on this structure is 1.52 eV.", "On 64 k-points, with the screening and the empty bands cut off at 100 eV, G₀W₀'s gap is an unconverged 2.20 eV. Extrapolating the mesh, from 32 and 64 points, changes that by +0.01 eV. Extrapolating the basis, by runs with harder PAW files and cutoffs of up to 260 eV on a coarser mesh, and by a remainder that is fitted to higher cutoffs in small cells, changes it by +0.07 eV. The numerical error is about ±0.05 eV, mostly from the basis."]}, "run_times": {"this_property": ["G₀W₀@r²SCAN quasiparticle energies with their ground state, 4 runs (7 atoms): from 11 s (4 k-points, 527 bands, 100 eV screening cutoff) to 1.8 min (32 k-points, 527 bands, 100 eV screening cutoff) on 4 vCPUs (Intel Xeon), summing to 3.3 min.", "G₀W₀@r²SCAN quasiparticle energies with their ground state, 2 runs (7 atoms): 17 s (4×4×4 k-mesh, 527 bands, 100 eV screening cutoff) and 28 s (4 k-points, 2,076 bands, 260 eV screening cutoff) on 16 vCPUs (AMD EPYC).", "r²SCAN+rVV10 single point with band energies (7 atoms, 4×4×4 k-mesh, bands at 11 k-points): 17 s on 4 vCPUs (Intel Xeon).", "r²SCAN single point, 2 runs (7 atoms): 8 s (4×4×4 k-mesh) and 10 s (200 k-points) on 4 vCPUs (AMD EPYC).", "r²SCAN single point with band energies, 2 runs (7 atoms, 4×4×4 k-mesh): 13 s (bands at 27 k-points) and 30 s (bands at 62 k-points) on 4 vCPUs (AMD EPYC).", "r²SCAN+SOC single point with band energies (7 atoms, 4×4×4 k-mesh, with a search for the band edges over many further k-points): 5 s on 16 vCPUs (AMD EPYC).", "Together these used 32 vCPU-minutes."]}}